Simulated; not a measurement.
{"formula": "Ba11Bi10", "space_group": "I4/mmm", "property": "orbital make-up of the electronic states", "method": {"name": "r²SCAN+rVV10, with Löwdin's projections of the states", "program": "our DFT code", "known_error": "In our tests on 61 crystals, our DFT code and VASP agreed within 0.05 eV on a centre and 1 point on a share nine times in ten, but another choice of orbitals often changes a share by 10 to 60% of itself, and typically moves a centre by 0.1 eV, or by 0.3 for an early metal's d and 0.7 for a metal's p."}, "notes": ["Our DFT code projects the states on free atoms' orbitals, made orthogonal by Löwdin's method, and our own script averages over energy, so counts and shares are approximate.", "A shell's centre is the mean energy of the middle 80% of its filled states, over all its element's atoms, and its marks are the means around their 10% and 90% points. Its count includes its share of the bonds, so a formally empty shell has one too.", "Energies are from the Fermi level, and states are counted down to −17 eV. A shell may have gaps between its marks, so its centre is a mean and needn't be a level. Weight in a distant band can pull a mark far out, and the centre too.", "Densities of states are of both spins, and are converged to about 5%, except beside narrow peaks and in dips. Those at the Fermi level are averaged over about 0.1 eV, so beside a steep edge they take in its tail.", "The rest of the states lies in shells that aren't named, such as most elements' outer s, or in no orbital, as between the atoms. Most metals' empty p shells aren't projected on, so their neighbours' counts and shares take in part of that weight.", "The empty d shell of Ba is projected on for the shares, and not for the counts.", "The d shell of Ba is wide enough to take in part of the neighbours' states, so its weight at the Fermi level can be too high.", "These states are calculated without spin–orbit coupling, which would split Ba 5p and Bi 6p.", "The remaining notes are on the crystal's structure and ground state.", "A real form can lie above another if it is made at high pressure or temperature. DFT can also misrank two forms, as r²SCAN puts rutile above anatase, and hcp Co above bcc."], "caution": "The crystal's structure or ground state is in some doubt; see the notes after the results.", "structure": {"cell": {"a": 13.285, "c": 19.575}, "sites": [["Ba", "4e", 0, 0, 0.345], ["Ba", "8h", 0.168, 0.168, 0], ["Ba", "16n", 0, 0.2512, 0.1908], ["Ba", "16n", 0, 0.3301, 0.3957], ["Bi", "4d", 0, 0.5, 0.25], ["Bi", "4e", 0, 0, 0.1182], ["Bi", "8h", 0.3805, 0.3805, 0], ["Bi", "8i", 0.359, 0, 0], ["Bi", "16m", 0.2107, 0.2107, 0.32]], "relaxed_in": "r²SCAN+rVV10", "starting_structure": "a calculated one from the Materials Project"}, "values": {"filled_shells": {"Ba 5p": {"electrons_per_atom": 6.0, "centre_eV": -13.93, "lower_mark_eV": -14.3, "upper_mark_eV": -13.6}, "Bi 6s": {"electrons_per_atom": 1.9, "centre_eV": -10.09, "lower_mark_eV": -11.4, "upper_mark_eV": -9.1}, "Bi 6p": {"electrons_per_atom": 4.5, "centre_eV": -1.57, "lower_mark_eV": -3.3, "upper_mark_eV": -0.6}}, "states_at_the_fermi_level_per_eV_per_atom": 0.2, "mean_states_per_eV_per_atom_in_ranges_from_the_fermi_level": {"−1.5 to 0 eV": 0.87, "−0.3 to 0 eV": 0.36, "0 to 0.3 eV": null, "0 to 1.5 eV": 0.34}, "shares_at_the_fermi_level_percent": {"Bi 6p": 67, "Ba 5d": 25, "Bi 6s": 3, "the rest": 6}, "states_at_the_fermi_level_per_eV_per_atom_of_its_element": {"Ba 5d": 0.093, "Bi 6s": 0.012, "Bi 6p": 0.28}}, "ground_state": {"method": "r²SCAN+rVV10", "program": "our DFT code", "energy_above_hull_meV_per_atom": 11, "magnetic_order": "ferromagnetic", "kind_of_order_is_decided_in_this_method": false}, "notes_on_the_results": {"notes": ["No value is given for the mean density of states from 0 to 0.3 eV, since the k-mesh may be too coarse for it.", "Within 1.5 eV of the Fermi level the density of states, per eV and atom and averaged over about 0.1 eV, is highest (1.56) at −1.20 eV. It stays above half of that from −1.73 to −0.63 eV, which reaches beyond those 1.5 eV. Within 1.5 eV of the Fermi level it is lowest (0.13) at +0.60 eV.", "The remaining notes are on the crystal's structure and ground state.", "The crystal lies 11 meV per atom above another structure of this formula, one built by analogy with a form of Ba₁₁Sb₁₀, in space group Immm.", "The magnetic order is undecided, since a rougher run with opposed spins, which are slight within the atomic spheres, ended near or below parallel spins and wasn't followed up. DFT often gives a metal weak moments that the real one lacks, so this one's may not be real.", "The moments vanish in a run with spin–orbit coupling, so the magnetic order that is given may exist only without it.", "The run with spin–orbit coupling was repeated from larger moments, which found no state that keeps the moments. No other order of spins was started."]}, "run_times": {"this_property": ["Our DFT code, r²SCAN+rVV10 single point with density of states, 2 runs (42 atoms, 4×4×4 k-mesh, 7×7×7 k-mesh for the density of states, spin-polarised): 12 to 17 min each on 16 vCPUs (AMD EPYC).", "Of these, the runs added for the analysis of the shells (methods run: r²SCAN+rVV10) used 4.5 vCPU-hours.", "Of these, the runs added for the analysis of the Fermi level (methods run: r²SCAN+rVV10) used 3.2 vCPU-hours.", "A calculation may also rest on runs that weren't added for it."]}}